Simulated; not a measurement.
{"formula": "MnCoZnGa", "space_group": "I-42m", "property": "electric field gradients and quadrupole couplings", "method": {"name": "r²SCAN", "program": "dft", "known_error": "In our tests on 74 crystals, none a known magnet or with a U, 83 quadrupole couplings lay typically 10% from the measured ones, but small ones can be far off, and in four salts with nearly degenerate d orbitals Fe's Mössbauer splittings were mostly 1.6 to 3 times too large."}, "notes": ["The gradients are for atoms at rest. Vzz is the tensor's principal value of largest size. A coupling is the size of eQVzz/h, for the isotope's tabulated quadrupole moment Q (Stone, IAEA, INDC(NDS)-0833, 2021). A site's number counts its element's sites in the structure's order.", "The gradients are those of the magnetic state, whose order, uneven filling of the orbitals or slight distortion can give a site a gradient or an asymmetry that the structure's symmetry forbids. Where it makes a site's atoms differ, the largest is given. An NQR line leaves out the hyperfine field of that order, which would split it.", "The remaining notes are on the crystal's structure and ground state.", "r²SCAN puts the magnetic metals Cr, Fe and Co too low in energy beside many of their compounds, so one that has been made can seem unstable, most of all where that element is among its competing phases.", "r²SCAN can give a metal moments that are too large, or that the real one lacks, and can choose the wrong order."], "structure": {"cell": {"a": 6.01, "c": 11.38}, "sites": [["Mn", "4c", 0, 0.5, 0], ["Mn", "4e", 0, 0, 0.2377], ["Co", "2a", 0, 0, 0], ["Co", "2b", 0, 0, 0.5], ["Co", "4d", 0, 0.5, 0.25], ["Zn", "8i", 0.2435, 0.2435, 0.3745], ["Ga", "8i", 0.2435, 0.2435, 0.6258]], "relaxed_in": "r²SCAN", "starting_structure": "a calculated one from the Open Quantum Materials Database"}, "values": {"sites": {"Mn1": {"Vzz_1e21_V_per_m2": -1.5, "asymmetry": 0.75, "isotope": "55Mn", "quadrupole_coupling_size_MHz": 11.9, "highest_NQR_line_MHz": 3.29}, "Mn2": {"Vzz_1e21_V_per_m2": -1.59, "asymmetry": 0.06, "isotope": "55Mn", "quadrupole_coupling_size_MHz": 12.7, "highest_NQR_line_MHz": 3.81}, "Co1": {"Vzz_1e21_V_per_m2": -6.23, "asymmetry": 0.0, "isotope": "59Co", "quadrupole_coupling_size_MHz": 63.3, "highest_NQR_line_MHz": 13.6}, "Co2": {"Vzz_1e21_V_per_m2": -0.63, "asymmetry": 0.0, "isotope": "59Co", "quadrupole_coupling_size_MHz": 6.43, "highest_NQR_line_MHz": 1.38}, "Co3": {"Vzz_1e21_V_per_m2": 0.31, "asymmetry": 0.0, "isotope": "59Co", "quadrupole_coupling_size_MHz": 3.13, "highest_NQR_line_MHz": 0.672}, "Zn": {"Vzz_1e21_V_per_m2": -0.64, "asymmetry": 0.52, "isotope": "67Zn", "quadrupole_coupling_size_MHz": 1.88, "highest_NQR_line_MHz": 0.538}, "Ga": {"Vzz_1e21_V_per_m2": 0.8, "asymmetry": 0.59, "Vzz_axis": "at 89° to its shortest bond (to Co)", "isotope": "69Ga", "quadrupole_coupling_size_MHz": 3.3, "highest_NQR_line_MHz": 1.74}}}, "ground_state": {"method": "r²SCAN", "program": "dft", "energy_above_hull_meV_per_atom": 77, "magnetic_order": "ferrimagnetic"}, "notes_on_the_results": {"notes": ["By Löwdin's projections, Ga's p orbital along the axis of Vzz holds 1.05 electrons, and the two across it 1.05 each on average. These counts move charge from anions to cations, so they compare only between sites with like neighbours, and to about 0.03 electron. In our tests an imbalance of under 0.2 electron followed the gradient poorly.", "At Mn1, Mn2, Co1, Co2, Co3 and Zn, a coarser mesh of k-points may change the gradient by up to a quarter, or by 0.04 × 10²¹ V/m² where it is small.", "The remaining notes are on the crystal's structure and ground state.", "The crystal's relaxation began in space group F-43m with 4 atoms in the primitive cell, and didn't keep that symmetry."]}, "run_times": {"this_property": ["r²SCAN single point with electric field gradients, 2 runs (16 atoms, spin-polarised): 60 s (432 k-points) and 96 s (972 k-points) on 16 vCPUs (AMD EPYC).", "r²SCAN single point (16 atoms, 432 k-points, spin-polarised): 87 s on 16 vCPUs (AMD EPYC).", "Together these used 65 vCPU-minutes."]}}